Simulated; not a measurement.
{"material": "amorphous Ta₀.₉Be₀.₁O₂.₃₅ on monolayer MoS₂", "family": "amorphous insulators on monolayer channels", "design": {"channel": "MoS2", "host": "Ta", "guest": "Be", "share": 0.1, "nitrogen": 0}, "what": "one cell of amorphous Ta₀.₉Be₀.₁O₂.₃₅", "formula": "Be3Ta26O68", "method": "Quenched from the melt with the learned potential PET-MAD, which also gave the vibrations, and relaxed with its cell in r²SCAN (our DFT code). The gap with vibrations is from one snapshot, so its difference from the gap at rest is noisy. A gap is at Γ. It passes over one filled level for every 20 anions, and up to as many empty ones that are spread over fewer than ten atoms. The optical permittivity is from r²SCAN in VASP.", "check_against_measurements": {"summary": "This method failed its check, against 20 barriers for holes by photoemission on MoS₂ and WS₂ of one or more layers. A change of insulator was 1.31 eV off (root mean square), where 0.5 was allowed and predicting no change gives 1.28. The values were 1.0 eV off, and the worst, one each of TiO₂ and ZnO, 2.5 eV. Three changes of channel on silica were 0.95 eV off, against 0.57. Six conduction edges by internal photoemission were from 0.4 eV too low to 1.4 eV too high. These figures are from before hydrogen was tethered to the anions in the melt. The channel's gap, which the barrier for electrons subtracts, is unchecked, as are the density, the permittivity and the bonds.", "properties": {}}, "caveats": ["By our own rule, a cell is partly crystallised if its cations' strongest Bragg peak is over half a perfect crystal's. Glassy ones have 0.15 to 0.4 of it, and some lie between.", "The hybrid's gaps of these glasses can miss those of real films by about 2 eV either way. Silica's is 9.9 eV against a measured 8.9 (Afanas'ev and Stesmans, 2000)."], "quench_ps": 13.8, "partly_crystallised": false, "density_g_cm3": 6.57, "optical_permittivity_zz": 3.912, "gap_ev": {"r2scan": 3.793, "hse06": 4.848, "dielectric_dependent_pbe0": 5.667, "dielectric_dependent_pbe0_with_vibrations": 5.047}, "cations": {"Be": {"anions_around": 3.0, "median_bond_angstrom": 1.542}, "Ta": {"anions_around": 5.577, "median_bond_angstrom": 1.961}}, "largest_force_left_ev_angstrom": 0.055, "structure_from_learned_potential": {"lattice_angstrom": [[11.412, 0.0, 0.0], [0.0, 11.412, 0.0], [0.0, 0.0, 11.412]], "sites_fractional": [["Ta", 0.1852, 0.6508, 0.6872], ["O", 0.9621, 0.4468, 0.3285], ["Ta", 0.8544, 0.3579, 0.6717], ["O", 0.7235, 0.9081, 0.6785], ["O", 0.3361, 0.5597, 0.6895], ["O", 0.5609, 0.09, 0.8411], ["Ta", 0.4155, 0.5007, 0.2568], ["Ta", 0.526, 0.7953, 0.1464], ["Ta", 0.099, 0.3368, 0.7593], ["Ta", 0.8895, 0.5872, 0.2825], ["Ta", 0.8009, 0.6793, 0.996], ["Ta", 0.9176, 0.6648, 0.569], ["Ta", 0.2407, 0.2162, 0.348], ["O", 0.795, 0.8108, 0.8981], ["O", 0.5812, 0.6872, 0.6566], ["O", 0.2325, 0.8121, 0.3342], ["O", 0.6829, 0.6277, 0.8701], ["O", 0.4195, 0.2168, 0.1278], ["Be", 0.9471, 0.0702, 0.3383], ["O", 0.3817, 0.7836, 0.0422], ["O", 0.0426, 0.6769, 0.314], ["O", 0.8763, 0.687, 0.1456], ["O", 0.903, 0.8282, 0.5148], ["O", 0.5766, 0.2488, 0.4391], ["O", 0.5629, 0.8568, 0.2939], ["O", 0.6287, 0.3373, 0.0043], ["Ta", 0.1975, 0.0639, 0.8461], ["O", 0.8212, 0.6899, 0.6928], ["O", 0.4952, 0.2616, 0.6751], ["Ta", 0.4087, 0.398, 0.7303], ["O", 0.1521, 0.3792, 0.9358], ["O", 0.4919, 0.4896, 0.8488], ["O", 0.9687, 0.1743, 0.26], ["O", 0.7439, 0.5121, 0.0307], ["O", 0.5494, 0.4016, 0.2344], ["Ta", 0.2439, 0.804, 0.9599], ["O", 0.504, 0.4715, 0.6082], ["O", 0.9389, 0.3823, 0.8151], ["O", 0.6679, 0.2187, 0.2117], ["O", 0.2521, 0.3474, 0.6907], ["Ta", 0.5317, 0.9467, 0.4372], ["O", 0.1127, 0.3021, 0.382], ["O", 0.1154, 0.9162, 0.8575], ["O", 0.2847, 0.0784, 0.7133], ["Ta", 0.3011, 0.2967, 0.0338], ["O", 0.9603, 0.9772, 0.6941], ["O", 0.3721, 0.3187, 0.3327], ["Be", 0.3381, 0.099, 0.5929], ["O", 0.1757, 0.6528, 0.9985], ["O", 0.4666, 0.0569, 0.5623], ["O", 0.2531, 0.5415, 0.3213], ["O", 0.1549, 0.8798, 0.0857], ["O", 0.3418, 0.443, 0.1162], ["O", 0.6715, 0.0167, 0.4947], ["O", 0.3302, 0.9545, 0.9062], ["O", 0.87, 0.3275, 0.1341], ["O", 0.3716, 0.3172, 0.8888], ["Ta", 0.5977, 0.1773, 0.5772], ["O", 0.2796, 0.6948, 0.5408], ["O", 0.8339, 0.6457, 0.4242], ["O", 0.0478, 0.7569, 0.6894], ["O", 0.5513, 0.8363, 0.8437], ["Ta", 0.716, 0.374, 0.1462], ["O", 0.9383, 0.6085, 0.9255], ["Ta", 0.1496, 0.9239, 0.243], ["Ta", 0.0738, 0.5272, 0.972], ["O", 0.8677, 0.4946, 0.5896], ["O", 0.46, 0.5757, 0.4139], ["Ta", 0.8512, 0.9679, 0.5756], ["O", 0.2696, 0.149, 0.4902], ["O", 0.7548, 0.223, 0.6208], ["Ta", 0.6449, 0.4617, 0.894], ["O", 0.1745, 0.2832, 0.1686], ["Ta", 0.6845, 0.7713, 0.7604], ["O", 0.6583, 0.7372, 0.0856], ["Ta", 0.4987, 0.9714, 0.9155], ["O", 0.009, 0.3042, 0.6239], ["O", 0.4726, 0.0702, 0.3264], ["Ta", 0.0196, 0.3235, 0.2281], ["O", 0.2221, 0.0656, 0.2632], ["O", 0.0819, 0.6071, 0.5344], ["O", 0.4761, 0.814, 0.5065], ["O", 0.0857, 0.1808, 0.8103], ["O", 0.2367, 0.1445, 0.9839], ["O", 0.2571, 0.7453, 0.8017], ["Ta", 0.5146, 0.221, 0.267], ["O", 0.5401, 0.9521, 0.0746], ["O", 0.7511, 0.5016, 0.2506], ["O", 0.0025, 0.9499, 0.2931], ["Ta", 0.1803, 0.6614, 0.3959], ["Ta", 0.4524, 0.6275, 0.5678], ["Be", 0.0313, 0.8787, 0.7521], ["O", 0.7154, 0.3975, 0.7659], ["O", 0.1157, 0.527, 0.7721], ["O", 0.9005, 0.0713, 0.4622], ["O", 0.0354, 0.4806, 0.1195], ["O", 0.4646, 0.6417, 0.1939]]}, "structure_after_r2scan": {"lattice_angstrom": [[11.63, -0.697, -0.054], [-0.697, 11.268, 0.063], [-0.054, 0.063, 11.268]], "sites_fractional": [["Ta", 0.2037, 0.6419, 0.6825], ["O", 0.9865, 0.4732, 0.3133], ["Ta", 0.848, 0.3549, 0.6892], ["O", 0.7731, 0.916, 0.6605], ["O", 0.3432, 0.5553, 0.6936], ["O", 0.5641, 0.0846, 0.7715], ["Ta", 0.418, 0.5134, 0.2466], ["Ta", 0.5441, 0.8176, 0.1278], ["Ta", 0.0965, 0.3165, 0.7695], ["Ta", 0.902, 0.6004, 0.2851], ["Ta", 0.8071, 0.6964, 0.0004], ["Ta", 0.9357, 0.6605, 0.5813], ["Ta", 0.2157, 0.2189, 0.3492], ["O", 0.8226, 0.823, 0.8875], ["O", 0.601, 0.691, 0.6452], ["O", 0.2481, 0.8416, 0.3662], ["O", 0.6845, 0.6428, 0.8723], ["O", 0.3947, 0.2243, 0.1377], ["Be", 0.9448, 0.0539, 0.3247], ["O", 0.3995, 0.7837, 0.0283], ["O", 0.0664, 0.7177, 0.3009], ["O", 0.8922, 0.6983, 0.1464], ["O", 0.9611, 0.8324, 0.5255], ["O", 0.5437, 0.2491, 0.456], ["O", 0.5459, 0.8868, 0.2755], ["O", 0.6295, 0.334, 0.0084], ["Ta", 0.1803, 0.0454, 0.8476], ["O", 0.8248, 0.6914, 0.6853], ["O", 0.4609, 0.2521, 0.6772], ["Ta", 0.3985, 0.3881, 0.7313], ["O", 0.1508, 0.369, 0.9313], ["O", 0.4972, 0.4808, 0.8487], ["O", 0.9474, 0.166, 0.2481], ["O", 0.719, 0.5358, 0.0512], ["O", 0.5418, 0.4155, 0.2348], ["Ta", 0.2512, 0.7932, 0.9653], ["O", 0.5014, 0.4686, 0.6113], ["O", 0.9484, 0.3825, 0.8364], ["O", 0.6383, 0.2277, 0.2319], ["O", 0.2377, 0.3354, 0.6879], ["Ta", 0.4992, 0.9511, 0.4323], ["O", 0.0937, 0.3027, 0.3814], ["O", 0.1201, 0.8788, 0.8883], ["O", 0.2641, 0.078, 0.7148], ["Ta", 0.2852, 0.2912, 0.0372], ["O", 0.0305, 0.9654, 0.7172], ["O", 0.3527, 0.3299, 0.3354], ["Be", 0.3131, 0.0967, 0.5903], ["O", 0.1668, 0.6392, 0.9791], ["O", 0.4253, 0.0401, 0.5584], ["O", 0.2651, 0.5736, 0.2996], ["O", 0.1853, 0.8588, 0.106], ["O", 0.3399, 0.4468, 0.1091], ["O", 0.63, 0.0348, 0.4978], ["O", 0.3366, 0.9552, 0.8938], ["O", 0.8474, 0.334, 0.1561], ["O", 0.3584, 0.3096, 0.8903], ["Ta", 0.5708, 0.1663, 0.5952], ["O", 0.2985, 0.6817, 0.5362], ["O", 0.8602, 0.6567, 0.4307], ["O", 0.058, 0.7292, 0.7044], ["O", 0.5675, 0.842, 0.8174], ["Ta", 0.7021, 0.3786, 0.1612], ["O", 0.9254, 0.6072, 0.9306], ["Ta", 0.133, 0.9017, 0.2549], ["Ta", 0.0482, 0.509, 0.945], ["O", 0.8857, 0.4879, 0.5972], ["O", 0.4637, 0.5716, 0.4101], ["Ta", 0.9193, 0.965, 0.5925], ["O", 0.2458, 0.155, 0.4937], ["O", 0.7263, 0.2409, 0.6302], ["Ta", 0.6431, 0.4677, 0.9039], ["O", 0.1576, 0.2809, 0.1686], ["Ta", 0.7037, 0.7771, 0.7534], ["O", 0.6858, 0.7777, 0.0861], ["Ta", 0.5019, 0.9706, 0.8759], ["O", 0.978, 0.2755, 0.6486], ["O", 0.4358, 0.0721, 0.3234], ["Ta", 0.0093, 0.323, 0.2267], ["O", 0.1925, 0.0622, 0.2739], ["O", 0.0937, 0.6161, 0.5254], ["O", 0.4858, 0.8028, 0.5007], ["O", 0.0744, 0.1612, 0.8264], ["O", 0.2224, 0.126, 0.9879], ["O", 0.2704, 0.7472, 0.7949], ["Ta", 0.4873, 0.2314, 0.2864], ["O", 0.5605, 0.9704, 0.0299], ["O", 0.761, 0.5062, 0.2704], ["O", 0.9849, 0.9371, 0.2744], ["Ta", 0.1961, 0.6757, 0.3919], ["Ta", 0.4623, 0.6226, 0.5648], ["Be", 0.0507, 0.8429, 0.7743], ["O", 0.7325, 0.4149, 0.7877], ["O", 0.121, 0.5126, 0.7617], ["O", 0.9294, 0.0633, 0.4625], ["O", 0.028, 0.4515, 0.0936], ["O", 0.4895, 0.6536, 0.1802]]}, "run_times": ["r²SCAN and HSE06 on the channel in our DFT code, 2 runs (3 to 12 atoms): 8 to 30 s each on 16 vCPUs (AMD EPYC, Intel Xeon).", "melt, quench and vibrations of the glass with PET-MAD, 6 runs (97 atoms): 1,395 to 1,918 s each on 4 vCPUs (AMD EPYC).", "r²SCAN relaxation of the glass in our DFT code, 6 runs (97 atoms): 263 to 558 s each on 16 vCPUs (AMD EPYC, Intel Xeon).", "levels of the glass in our DFT code, once with HSE06 and twice with dielectric-dependent PBE0, 6 runs (97 atoms): 185 to 330 s each on 16 vCPUs (AMD EPYC).", "melt and quench of the film with PET-MAD, 16 runs (123 atoms): 1,360 to 2,225 s each on 4 vCPUs (AMD EPYC).", "relaxation of the sheet on the film with PET-MAD and D3, 16 runs (159 atoms): 484 to 1,127 s each on 4 vCPUs (AMD EPYC).", "r²SCAN+rVV10 relaxation of the stack in our DFT code, 16 runs (159 atoms): 62 to 156 s each on 16 vCPUs (AMD EPYC, Intel Xeon)."]}